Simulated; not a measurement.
{"formula": "Sr2ZnSbP", "space_group": "P2_1/m", "property": "point defect", "of": {"defect": "La on Sr's site", "site": ["Sr", "2e", 0.2263, 0.25, 0.9698]}, "method": {"name": "r²SCAN+rVV10 supercell at one k-point, searched from several starting structures in PBEsol, corrected for its size, and set against HSE06's band edges", "program": "VASP 6.6.1, with our DFT code for the band edges and the permittivity, and pydefect 0.10.1 for the correction"}, "notes": ["Charges from +1 to −1 were calculated, in a supercell of 50 atoms whose images lie 11.1 Å apart. There, at one mean-value k-point, away from Γ, VASP relaxed eleven defect structures with PBEsol, and then, with r²SCAN+rVV10, the best at each charge that the defect held. A relaxation stops, often at its first step in the second functional, once it is predicted to gain under 4 meV more in the first or 8 meV in the second, and that gain is counted. One that runs out of steps may have up to 50 meV left. The size correction (after Kumagai and Oba) uses a static permittivity of 12.8 to 18.1 by axis. Of two sites it is on the one that is lowest at a charge of +1, by 0.24 eV in PBEsol. Its other charges were started only there, and on another site its levels may differ.", "The remaining notes are on the crystal's structure and ground state.", "Without spin–orbit coupling, a narrow gap in r²SCAN+rVV10 of a compound of Sb, Te, Hg or Tl can be too wide as well as too narrow."], "caution": "Some of these results are doubtful; see the notes after them.", "structure": {"cell": {"a": 7.528, "b": 4.423, "c": 9.309, "beta": 106.76}, "sites": [["Sr", "2e", 0.1894, 0.25, 0.3951], ["Sr", "2e", 0.2263, 0.25, 0.9698], ["Zn", "2e", 0.5143, 0.25, 0.7379], ["Sb", "2e", 0.6901, 0.25, 0.3018], ["P", "2e", 0.8259, 0.25, 0.8234]], "relaxed_in": "r²SCAN+rVV10", "starting_structure": "a calculated one from the Alexandria database"}, "values": {"host_band_gap_eV": 0.99, "stable_charges": [1, 0], "transition_levels": [{"charges": "+1/0", "above_valence_band_eV": 0.8, "below_conduction_band_eV": 0.19, "kind": "probably a shallow donor"}], "formation_energy_with_fermi_level_at_valence_band_top_eV": {"+1": 0.01, "0": 0.81}, "formation_energy_with_fermi_level_in_mid_gap_eV": 0.51, "growth_for_these_energies": {"favours_the_defect": "most", "chemical_potentials_from_elements_at_0_K_eV": {"La": -2.43, "Sr": -1.53}, "in_equilibrium_with": ["the phases into which the crystal would decompose, in its place", "solid Sr₂ZnP₂ from Alexandria", "solid LaP from the Materials Project", "solid Sr₄Zn₅₁ from the Materials Project", "solid SrZn₂P₂ from the Materials Project"]}, "unpaired_electrons": {"+1": 0, "0": 1}}, "ground_state": {"method": "r²SCAN+rVV10", "program": "our DFT code", "energy_above_hull_meV_per_atom": 9, "magnetic_order": "none"}, "notes_on_the_results": {"notes": ["Aligned by the mean electrostatic potential, HSE06's valence-band top lies 0.22 eV below r²SCAN+rVV10's, and its conduction-band bottom 0.13 eV above r²SCAN+rVV10's, whose gap is 0.65 eV with the supercell's settings. These values leave out spin–orbit coupling, which narrows the ground state's gap by 0.03 eV. Unless it is said below, a deep level stays put while those edges move, so its depth changes by that edge's shift.", "At a charge of 0 the electron has a wide orbital made of the band's own states, so that electron's energy is counted from the conduction-band bottom, and moves with it from r²SCAN to HSE06.", "At a charge of +1, it has 3 P at 2.79 to 2.92 Å, 1 Zn at 3.53 Å and 2 Sb at 3.55 Å, where Sr had 3 P at 2.93 to 3.03 Å, 1 Zn at 3.47 Å and 2 Sb at 3.55 Å. At a charge of 0, with one unpaired electron, it has 3 P at 2.80 to 2.93 Å, 1 Zn at 3.47 Å and 2 Sb at 3.54 to 3.56 Å, where Sr had 3 P at 2.93 to 3.03 Å, 1 Zn at 3.47 Å and 2 Sb at 3.55 Å.", "These energies put the crystal 9 meV per atom above its competing phases of other formulas, which is within the functional's error, so it is taken as level with them, which narrows the chemical potentials' range or fixes them.", "The following capture's numbers are only for information, and aren't settled, since a carrier has a wide orbital, which so small a cell confines. At a charge of 0 the defect can capture a hole from the valence-band top, which frees 0.80 eV. The atoms then move, by 1.2 amu^½ Å in mass-weighted distance, and give 0.09 eV to phonons, so the emission peaks at 0.71 eV. Of that relaxation, 0.06 eV is the correction for the cell's size, mostly for the ions' polarisation beyond it. The motion and its forces are only those within the cell. They relax too little within the cell for the phonons' energy to be told from noise, but by a classical estimate the band is 0.16 eV wide at half its height at 300 K. As it came, that energy is 20 meV, for a Huang–Rhys factor of 4.7, which is only for information. The two states' parabolas cross 1.3 eV up, which is the classical barrier to capture without light. Any error in HSE06's gap passes into these energies.", "Where La has a partly filled d or f shell, its levels are less sure, since r²SCAN misplaces such a shell. At a charge of −1 the extra electrons spread widely from each of the search's usual starting structures that settled in PBEsol, whose conduction band lies too low. So four distorted starting structures were relaxed again at a k-point where that band lies 0.32 eV higher. None gave a settled structure with those electrons localised in the gap. A DX centre isn't ruled out.", "With the Fermi level at the valence-band top, the formation energy is 1.83 eV at a charge of −1. By these runs that charge is never stable, and in a larger cell the defect may not keep it.", "The level (+1/0) is probably shallow, since nearly all of its depth is the correction for the cell's size. Only the nearest neighbours are listed, so longer bonds may be left out."], "on_the_method": {"known_error": "Twenty donors' levels were 0.15 eV from measured ones on average, but the seven deeper than 0.1 eV were 0.4 off and the worst 1.4; formation energies were 0.5 eV off for Schottky and Frenkel pairs, nearly all in halides, and a like calculation of neutral oxygen vacancies was 0.8 eV off."}}, "run_times": {"this_property": ["Our DFT code, r²SCAN single point, 2 runs (10 atoms): 16 s (36 k-points) and 20 s (140 k-points) on 4 vCPUs (AMD EPYC).", "Our DFT code, r²SCAN single point with band energies (10 atoms, 72 k-points, bands at 134 k-points): 14 s on 16 vCPUs (AMD EPYC).", "Our DFT code, r²SCAN single point with band energies, 2 runs (10 atoms, 72 k-points): 12 s (bands at 16 k-points) and 14 s (bands at 15 k-points) on 4 vCPUs (AMD EPYC).", "Our DFT code, HSE06 single point with band energies (10 atoms, 48 k-points, bands at 1 k-point): 1.7 min on 16 vCPUs (Intel Xeon).", "Our DFT code, r²SCAN single point with band energies (10 atoms, 72 k-points, bands at 4 k-points): 16 s on 4 vCPUs (Intel Xeon).", "Our DFT code, r²SCAN DFPT Γ-point phonons, permittivity and Born charges with their ground state (10 atoms, 72 k-points, 216-point k-mesh for the density and further k-points of its own for the field's response): 2.6 min on 16 vCPUs (Intel Xeon).", "pydefect, finite-size charge corrections, 13 runs: 1 to 3 s each on 4 vCPUs (AMD EPYC), summing to 25 s.", "Its runs, timed or not, include those on the perfect crystal, and any on an element, but not those behind its hull of competing phases."]}}